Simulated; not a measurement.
{"material": "amorphous SiO₂/largely crystalline HfO₂ with an oxide layer of 75% Nd and 25% In", "family": "dipole layers between amorphous silica and largely crystalline hafnia", "design": {"dopant": "In", "codopant": "Nd", "share": 75}, "added_cations_1e14_per_cm2": {"In": 1.81, "Nd": 5.44}, "method": "Learned potentials made this structure. NEP89 quenched the two films, and PET-MAD relaxed them, and then, with every mass set to 25 u, melted the middle of the stack at 5000 K, held it at 3200 K for 4.5 ps, cooled it to 1400 K in 9 ps and then to 100 K, and relaxed it. r²SCAN in our DFT code at 500 eV (PAW, Γ point, dipole correction) then relaxed it for up to 12 steps, towards 0.12 eV/Å. Atoms tagged 0 stayed where the potentials put them, and those tagged 2 moved as one body. The undoped stacks' and crystalline oxides' values were calculated beforehand in our DFT code, with the same PAW files. A threshold shift is the vacuum step of a blank, which is the same stack with a layer of HfO₂, less this stack's. The learned potential is poor for open 4f shells, so it melted La in place of Nd, and only the DFT relaxation tells the two apart. There Nd is trivalent, with its 4f electrons held in the core, so their levels are left out of the gap.", "check_against_measurements": "This method missed its check: for six elements, differences between mean shifts were 0.32 V off, where 0.25 was allowed and predicting no change gives 0.44. That supports a large change's direction, and not its size. The other quantities are unchecked. No measured shift was compared for In. No measured shift was compared for Nd.", "limits": "There is no silicon channel, gate metal or fixed charge, and the layer was put at the interface by hand. The potentials have no explicit long-range electrostatics. PET-MAD's energies favour large dipoles more than r²SCAN's do, so it probably exaggerates differences between layers. The slab's free faces can set its gap. The melt's height is fixed by an assumed volume for each oxide, which the added thickness mostly repeats.", "note": "This is one small glass. Its step scatters from glass to glass by 0.6 to 1.2 V, depending on the layer, so only the mean of many is a prediction. A state's shares are as our DFT code divides it among the atoms, and another division would give other shares.", "caution": "Some of these results are doubtful; see the notes after them.", "zero_of_the_shifts": "The blank only adds HfO₂ to HfO₂, which should shift nothing, yet its vacuum step lies 0.26 ± 0.05 V from that of the stack with no layer, for an unknown cause. So the zero of these shifts is unsure by about that much, and those from the blank were mostly more negative than the measured ones.", "threshold_shift_of_all_cells_V": {"mean": -0.506, "standard_error": 0.07, "cells": 128, "mean_from_the_stack_with_no_layer": -0.242}, "r2SCAN": {"vacuum_step_hafnia_less_silica_eV": -0.265, "slab_gap_eV": 3.792, "highest_filled_state_shares": {"O": 0.95, "Si": 0.01, "Hf": 0.01, "In": 0.01, "Nd": 0.02}, "lowest_empty_state_shares": {"O": 0.55, "Si": 0.03, "Hf": 0.17, "In": 0.22, "Nd": 0.02}, "threshold_shift_V": -1.024, "largest_force_left_eV_per_angstrom": 0.092, "dopants": {"In": {"effective_coordination_number": 4.64, "oxygen_bond_angstrom": 2.142, "share_of_its_oxygens_on_Si": 0.1, "share_of_its_oxygens_on_Hf": 0.8}, "Nd": {"effective_coordination_number": 5.12, "oxygen_bond_angstrom": 2.37, "share_of_its_oxygens_on_Si": 0.52, "share_of_its_oxygens_on_Hf": 0.52}}, "Si_O_Si_bridges": 42, "oxygens_on_one_Si": 12, "O_O_bonds": 0}, "structure_from_the_learned_potentials": {"cell_angstrom": [10.5, 10.5, 29.0], "elements": "O O O Si O Si Si Si Si O O O Si O O Si O O Si O Si O O Si O Si O Si O Si O O O O O Si O O Si O Si O O O O O O Si O O O O O O O Si O Si Si Si Si O Si O O O O O Si O O O O Hf O Hf Hf O O O O O O O O O Hf Hf O O O Hf O Hf O O O O Hf O Hf O O O Hf O Hf Hf O O O O Hf Hf Hf O Hf Hf O Hf O O O Hf Hf Hf O O O Hf O Hf O O O O O O O O Hf O O O In Nd In O O O Nd O O Nd O O O O O Nd Nd Nd O O", "tags": "10100111100101111100001100001000111111010101001000010001111010110101010022122122122221112121112222212211211121221221111211112212122111212111122211111111111111111111", "positions_angstrom": [[2.519, 5.006, 10.282], [8.64, 5.703, 7.415], [2.375, 9.824, 8.972], [5.654, 4.928, 6.605], [6.681, 10.021, 8.714], [5.887, 0.924, 8.983], [0.114, 3.645, 11.512], [2.656, 5.289, 14.73], [1.424, 4.715, 9.122], [6.353, 4.644, 8.051], [8.553, 8.902, 7.296], [1.752, 3.133, 11.672], [1.719, 0.686, 8.396], [4.284, 3.076, 11.472], [6.438, 6.754, 11.149], [10.127, 8.414, 10.867], [4.485, 0.814, 9.853], [9.185, 7.038, 11.005], [2.967, 1.622, 5.826], [2.766, 3.223, 5.515], [8.082, 9.222, 8.794], [2.188, 3.916, 7.884], [7.567, 7.705, 9.139], [1.347, 1.54, 11.295], [8.873, 7.211, 5.267], [7.969, 4.474, 8.261], [9.904, 9.843, 5.255], [2.728, 4.519, 6.469], [10.235, 1.984, 11.669], [0.227, 0.651, 5.796], [0.451, 7.987, 6.637], [4.494, 1.259, 5.333], [3.676, 8.168, 16.715], [9.237, 9.547, 9.91], [8.061, 5.016, 9.807], [2.535, 8.264, 9.341], [1.337, 1.551, 9.679], [4.42, 5.52, 11.756], [8.563, 2.838, 5.874], [1.926, 4.264, 15.778], [8.208, 5.837, 5.844], [6.556, 1.835, 10.222], [2.876, 1.287, 7.421], [4.123, 10.356, 18.104], [8.455, 3.114, 7.487], [5.592, 3.574, 5.739], [10.079, 4.544, 12.686], [9.53, 8.482, 6.083], [0.432, 0.506, 7.412], [6.58, 5.996, 5.796], [1.726, 0.815, 5.134], [1.095, 8.058, 10.204], [4.114, 5.325, 6.73], [0.811, 6.047, 8.423], [7.326, 1.817, 5.458], [4.814, 7.064, 11.404], [2.151, 0.46, 12.058], [5.091, 1.688, 11.129], [3.189, 4.386, 11.667], [1.43, 6.865, 7.171], [4.684, 9.428, 16.852], [1.761, 5.754, 6.02], [7.783, 6.587, 10.263], [0.138, 4.073, 9.932], [8.563, 4.352, 5.188], [2.64, 4.677, 13.2], [5.712, 1.647, 7.572], [3.824, 7.729, 10.205], [5.797, 2.002, 6.001], [4.693, 8.074, 12.622], [2.737, 7.598, 7.801], [9.898, 2.016, 5.492], [8.303, 3.05, 22.052], [9.777, 10.048, 23.437], [4.211, 5.52, 15.115], [9.779, 3.049, 23.437], [1.94, 8.298, 22.334], [7.239, 7.784, 20.188], [0.573, 4.797, 23.804], [3.053, 6.548, 22.049], [2.151, 8.684, 20.216], [5.774, 6.55, 21.855], [8.632, 1.3, 23.865], [3.38, 4.799, 23.863], [8.301, 6.552, 22.053], [1.955, 4.831, 20.208], [2.972, 3.1, 19.693], [0.616, 10.027, 19.55], [0.572, 8.299, 23.808], [1.753, 6.68, 14.784], [5.773, 10.049, 21.856], [3.977, 10.176, 20.062], [4.514, 4.713, 19.982], [8.995, 6.785, 19.833], [0.526, 3.048, 21.849], [5.821, 1.298, 23.812], [3.055, 3.049, 22.049], [8.632, 8.301, 23.866], [4.527, 3.048, 23.439], [7.263, 1.526, 20.041], [7.19, 1.3, 22.341], [3.379, 1.3, 23.862], [8.793, 10.472, 17.137], [1.62, 6.415, 17.784], [7.192, 4.8, 22.339], [1.171, 9.802, 17.6], [5.776, 6.398, 19.683], [8.533, 1.591, 18.382], [0.524, 10.048, 21.85], [8.285, 6.942, 17.864], [0.524, 6.549, 21.85], [8.633, 4.801, 23.864], [1.741, 7.997, 16.403], [7.188, 8.3, 22.342], [1.942, 4.797, 22.334], [6.104, 5.653, 17.819], [0.646, 4.573, 17.48], [0.064, 10.434, 15.78], [9.698, 5.136, 18.833], [4.524, 10.048, 23.44], [7.19, 4.885, 20.234], [7.172, 4.408, 15.527], [2.203, 0.953, 20.143], [8.096, 4.868, 17.291], [1.941, 1.299, 22.333], [9.777, 6.549, 23.437], [1.725, 9.538, 14.975], [5.821, 4.798, 23.809], [9.218, 0.542, 14.422], [4.524, 6.547, 23.439], [5.776, 3.048, 21.855], [8.07, 8.509, 16.657], [9.991, 8.387, 19.638], [4.534, 1.62, 20.185], [3.379, 8.299, 23.861], [4.438, 7.896, 19.648], [0.572, 1.3, 23.805], [10.006, 1.131, 19.502], [7.114, 3.144, 18.018], [9.463, 3.062, 17.213], [5.97, 3.089, 19.681], [3.052, 10.049, 22.05], [8.301, 10.05, 22.053], [5.82, 8.299, 23.814], [5.096, 4.356, 16.603], [3.615, 9.811, 13.486], [2.659, 6.708, 19.603], [4.477, 10.394, 15.562], [7.789, 2.586, 13.246], [1.707, 3.015, 18.184], [8.151, 0.541, 12.528], [5.437, 0.933, 12.489], [4.366, 3.032, 18.122], [9.578, 3.065, 14.733], [10.087, 8.984, 12.354], [10.152, 8.304, 15.984], [7.877, 7.839, 14.844], [6.209, 9.018, 17.106], [9.762, 5.247, 15.99], [3.04, 1.739, 16.452], [5.89, 3.809, 13.638], [9.752, 7.008, 14.012], [4.669, 2.808, 15.208], [0.885, 1.695, 15.586]]}, "structure_after_r2SCAN": {"cell_angstrom": [10.5, 10.5, 29.0], "elements": "O O O Si O Si Si Si Si O O O Si O O Si O O Si O Si O O Si O Si O Si O Si O O O O O Si O O Si O Si O O O O O O Si O O O O O O O Si O Si Si Si Si O Si O O O O O Si O O O O Hf O Hf Hf O O O O O O O O O Hf Hf O O O Hf O Hf O O O O Hf O Hf O O O Hf O Hf Hf O O O O Hf Hf Hf O Hf Hf O Hf O O O Hf Hf Hf O O O Hf O Hf O O O O O O O O Hf O O O In Nd In O O O Nd O O Nd O O O O O Nd Nd Nd O O", "tags": "10100111100101111100001100001000111111010101001000010001111010110101010022122122122221112121112222212211211121221221111211112212122111212111122211111111111111111111", "positions_angstrom": [[2.614, 5.024, 10.2], [8.64, 5.703, 7.415], [2.41, 9.839, 8.954], [5.654, 4.928, 6.605], [6.681, 10.021, 8.714], [5.914, 0.934, 8.974], [0.256, 3.708, 11.509], [2.978, 5.656, 14.467], [1.463, 4.736, 9.109], [6.353, 4.644, 8.051], [8.553, 8.902, 7.296], [1.9, 3.185, 11.632], [1.719, 0.686, 8.396], [4.422, 3.077, 11.518], [6.576, 6.794, 11.21], [10.201, 8.469, 10.815], [4.521, 0.87, 9.842], [9.289, 7.076, 10.959], [2.967, 1.622, 5.826], [2.766, 3.223, 5.515], [8.082, 9.222, 8.794], [2.188, 3.916, 7.884], [7.581, 7.706, 9.14], [1.464, 1.588, 11.279], [8.873, 7.211, 5.267], [7.969, 4.474, 8.261], [9.904, 9.843, 5.255], [2.728, 4.519, 6.469], [10.376, 2.062, 11.694], [0.227, 0.651, 5.796], [0.451, 7.987, 6.637], [4.494, 1.259, 5.333], [3.927, 8.595, 16.262], [9.271, 9.562, 9.862], [8.098, 5.028, 9.8], [2.594, 8.281, 9.318], [1.337, 1.565, 9.664], [4.613, 5.482, 11.512], [8.563, 2.838, 5.874], [2.449, 4.633, 15.627], [8.208, 5.837, 5.844], [6.636, 1.855, 10.167], [2.876, 1.287, 7.421], [4.347, 10.782, 17.699], [8.455, 3.114, 7.487], [5.592, 3.574, 5.739], [10.245, 4.671, 12.638], [9.53, 8.482, 6.083], [0.432, 0.506, 7.412], [6.58, 5.996, 5.796], [1.726, 0.815, 5.134], [1.165, 8.064, 10.174], [4.114, 5.325, 6.73], [0.811, 6.047, 8.423], [7.326, 1.817, 5.458], [4.908, 7.075, 11.313], [2.36, 0.534, 11.959], [5.194, 1.696, 11.118], [3.32, 4.407, 11.565], [1.43, 6.865, 7.171], [4.921, 9.869, 16.457], [1.761, 5.754, 6.02], [7.878, 6.607, 10.263], [0.2, 4.094, 9.93], [8.563, 4.352, 5.188], [2.758, 4.924, 13.011], [5.712, 1.647, 7.572], [3.931, 7.752, 10.109], [5.797, 2.002, 6.001], [4.697, 7.995, 12.562], [2.737, 7.598, 7.801], [9.898, 2.016, 5.492], [8.671, 3.421, 21.629], [10.145, 10.42, 23.013], [4.56, 5.914, 14.693], [10.147, 3.42, 23.013], [2.308, 8.67, 21.91], [7.628, 8.192, 19.803], [0.941, 5.168, 23.381], [3.421, 6.92, 21.626], [2.523, 9.05, 19.785], [6.142, 6.922, 21.432], [9.0, 1.672, 23.442], [3.748, 5.17, 23.44], [8.669, 6.924, 21.629], [2.306, 5.153, 19.762], [3.229, 3.376, 19.271], [0.943, 10.409, 19.176], [0.94, 8.671, 23.384], [2.024, 7.002, 14.525], [6.141, 10.421, 21.432], [4.332, 10.514, 19.654], [4.891, 5.174, 19.539], [9.38, 7.142, 19.483], [0.894, 3.42, 21.425], [6.189, 1.67, 23.388], [3.423, 3.421, 21.625], [9.0, 8.673, 23.442], [4.895, 3.419, 23.016], [7.563, 1.913, 19.679], [7.558, 1.672, 21.917], [3.747, 1.671, 23.439], [9.083, 10.795, 16.868], [1.938, 6.764, 17.458], [7.56, 5.171, 21.915], [1.456, 10.193, 17.213], [6.183, 6.81, 19.239], [8.824, 1.918, 18.063], [0.892, 10.419, 21.426], [8.555, 7.276, 17.559], [0.892, 6.921, 21.427], [9.001, 5.173, 23.441], [1.96, 8.365, 16.146], [7.556, 8.672, 21.919], [2.31, 5.169, 21.91], [6.415, 6.037, 17.358], [0.971, 4.869, 17.16], [0.308, 10.797, 15.439], [10.043, 5.503, 18.465], [4.892, 10.42, 23.016], [7.569, 5.282, 19.788], [7.586, 4.73, 15.136], [2.531, 1.318, 19.753], [8.404, 5.209, 16.977], [2.309, 1.671, 21.909], [10.145, 6.921, 23.013], [1.89, 9.828, 14.625], [6.189, 5.17, 23.386], [9.277, 0.863, 14.247], [4.892, 6.919, 23.016], [6.144, 3.42, 21.431], [8.319, 8.836, 16.343], [10.366, 8.742, 19.241], [4.87, 1.973, 19.785], [3.747, 8.67, 23.438], [4.836, 8.314, 19.232], [0.94, 1.671, 23.381], [10.298, 1.482, 19.181], [7.359, 3.487, 17.616], [9.734, 3.396, 16.92], [6.234, 3.468, 19.284], [3.42, 10.421, 21.626], [8.669, 10.422, 21.629], [6.188, 8.67, 23.391], [5.368, 4.71, 16.241], [3.79, 9.859, 13.328], [3.084, 7.038, 19.209], [4.669, 10.844, 15.181], [7.827, 2.877, 12.87], [1.95, 3.226, 17.799], [8.177, 0.79, 12.378], [5.619, 0.774, 12.34], [4.597, 3.393, 17.73], [9.537, 3.292, 14.503], [10.208, 9.077, 12.274], [10.386, 8.627, 15.711], [8.105, 8.034, 14.607], [6.456, 9.469, 16.692], [10.129, 5.516, 15.672], [3.29, 2.198, 15.995], [6.156, 4.358, 13.305], [10.024, 7.168, 13.89], [4.979, 3.23, 14.808], [1.087, 2.068, 15.151]]}, "notes_on_the_results": {"known_limit": "Where our DFT code holds a lanthanide's 4f shell in the core, it uses pslibrary's PAW files with an added f projector. That projector was set by agreement with VASP, so a repeat in VASP isn't wholly independent. "}, "run_times": ["melt and quench of 2 cells with the learned potential PET-MAD, 64 runs (164 atoms): 2,383 to 6,488 s each on 4 vCPUs (AMD EPYC, Intel Xeon).", "r²SCAN relaxation in our DFT code, 128 runs (164 atoms): 178 to 1,226 s each on 16 vCPUs (AMD EPYC, Intel Xeon).", "HSE06 single point in our DFT code, 4 runs (164 atoms): 500 to 1,017 s each on 16 vCPUs (AMD EPYC, Intel Xeon)."]}